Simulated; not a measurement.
{"formula": "SrCuP2", "space_group": "Fmm2", "property": "relaxed structure and formation energy", "method": {"name": "r²SCAN", "program": "dft", "known_error": "On compounds other than oxides and halides in our tests, it missed measured formation enthalpies by 0.06 eV per atom and volumes by 1.6% on average. Its competing phases and elements may have used any of our builds. Put on one zero, their energies agreed within 0.13 meV per atom in nine of ten, but about one magnetic run in fifty ended in another state."}, "notes": ["A learned potential took the relaxation's first steps, and DFT finished it. No distortion of lower symmetry was looked for, except any that an order of spins or orbitals brings, so the crystal may be unstable against one.", "The hull is built from a list of measured and predicted phases of these elements, in the same method. Most of those were relaxed by a learned potential and then loosely by DFT, which in a few left the potential's cell as it was.", "In our tests the cohesive energies of 22 transition metals missed by 0.4 eV per atom on average, and a compound carries its elements' errors in proportion.", "The states at the Fermi level are averaged over about 0.1 eV.", "A label such as P1 counts that element's sites, in the structure's order.", "The formation energy is relative to fcc Sr (ferromagnetic in r²SCAN, unlike the real metal; the moments lower that metal by about 8 meV per Sr atom), fcc Cu and black P (measured enthalpies usually start from red P or else from white P, which lies higher).", "Our list of phases has no other structure of this formula, so none was compared."], "structure": {"cell": {"a": 5.462, "b": 21.759, "c": 5.351}, "sites": [["Sr", "8c", 0, 0.1171, 0], ["Cu", "8b", 0.25, 0.25, 0.2495], ["P", "8c", 0, 0.1871, 0.4996], ["P", "8d", 0.2004, 0, 0.7107]], "relaxed_in": "r²SCAN", "before_relaxation": {"source": "a calculated one from the Alexandria database", "space_group": "Fmm2", "cell": {"a": 5.477, "b": 21.841, "c": 5.368}, "sites": [["Sr", "8c", 0, 0.1167, 0], ["Cu", "8b", 0.25, 0.25, 0.2495], ["P", "8c", 0, 0.1863, 0.4996], ["P", "8d", 0.2013, 0, 0.7109]]}}, "values": {"formation_energy_eV_per_atom": -0.686, "energy_above_hull_meV_per_atom": 104, "cohesive_energy_eV_per_atom": 3.8, "band_gap_eV": 0.0, "states_at_fermi_level_per_eV_per_atom": 0.5, "unenhanced_sommerfeld_coefficient_mJ_per_K2_per_mol_of_atoms": 1.19, "density_g_per_cm3": 4.45, "volume_Å3_per_atom": 19.87, "magnetic_order": "none", "dimensions_of_bonding": 3, "is_polar": true, "nearest_neighbours_Å": {"P–P": 2.19, "Cu–P": 2.35, "Sr–P": 3.08}, "neighbours": {"Sr": "8 P at 3.08 to 3.23 Å", "Cu": "4 P at 2.35 Å and 4 Cu (2 at 2.68 and 2 at 2.73 Å) [CuP₄ tetrahedron]", "P1": "4 Cu at 2.35 Å and 4 Sr (2 at 3.08 and 2 at 3.13 Å)", "P2": "1 P at 2.19 Å and 4 Sr (2 at 3.18 and 2 at 3.23 Å)"}, "shortest_distances_of_other_pairs_Å": {"Sr–Cu": 3.47, "Sr–Sr": 3.82}, "lowest_mixture_of_other_formulas": [{"formula": "Sr2Cu3P4", "space_group": "Ibam", "share_of_atoms": 0.75, "formation_energy_eV_per_atom": -0.734, "structure_is_by_analogy": true}, {"formula": "SrP2", "space_group": "P2_1/c", "share_of_atoms": 0.25, "formation_energy_eV_per_atom": -0.955, "structure_is_from": "the Materials Project"}], "energy_above_that_mixture_meV_per_atom": 104}, "notes_on_the_results": {"notes": ["Through its 8 P, Sr shares faces with 5 Sr, edges with 4 Cu, and corners with 8 Sr and 8 Cu. Through its 4 P, Cu shares edges with 4 Sr and 4 Cu, and corners with 8 Sr and 4 Cu (Cu–P–Cu 109°).", "No lower state came from starting with parallel or opposed spins."]}, "run_times": {"relaxation_and_ground_state": ["The learned potential PET-MAD, first guess at the structure, which DFT may not use (8 atoms): 9 s on 4 vCPUs (AMD EPYC).", "r²SCAN single point, 6 runs (8 atoms): from 14 s (243 k-points, light settings) to 31 s (585 k-points) on 4 vCPUs (Intel Xeon), summing to 2.3 min.", "r²SCAN single point, 5 runs (spin-polarised, light settings): from 10 s (8 atoms, 243 k-points) to 39 s (16 atoms, 100 k-points) on 16 vCPUs (Intel Xeon), summing to 93 s.", "r²SCAN relaxation (8 atoms, 256 k-points, 5 steps): 12 s on 16 vCPUs (Intel Xeon).", "r²SCAN single point with band energies (8 atoms, 297 k-points, bands at 266 k-points): 18 s on 16 vCPUs (Intel Xeon).", "Together these used 43 vCPU-minutes."]}}